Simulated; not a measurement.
{"film": "amorphous Si₂N₂O", "guest": "Ru", "method": "Plane-wave PAW DFT in our DFT code, at Γ, in fixed periodic cells with one added atom of the guest. Many starts were proposed by a learned potential, and r²SCAN found every structure here, with a cutoff of 330 eV, coarse grids and a held total spin. Energies are single points at those structures, with a free spin and the program's search for lower electronic states, in r²SCAN, r²SCAN+rVV10 and PBEsol at 570 eV, and in HSE06 and DD-PBE0 at 510 eV. (The cutoffs are smooth, and the program's warnings quote their upper ends, 10% higher.) Another method may prefer another site, spin or path than r²SCAN's. DD-PBE0 is PBE0 with 1/ε∞ of exact exchange, here 0.3. A full shell with a wide gap was tested for a magnetic state only in r²SCAN. There is no spin–orbit coupling, and no thermal or zero-point term. A cell's highest filled and lowest empty Kohn–Sham levels are given where they lie at the guest, shifted for its images, which can put them outside the gap.", "cells": "The film is modelled by 6 periodic cells, with no surface, which were chosen from 32 for a low energy, a wide gap and few dangling bonds. First the learned potential PET-MAD-S 1.6 quenched 1 from the melt at a median rate of about 60 K/ps, with springs to keep hot anions from pairing; learned NEP potentials quenched 5 from the melt at a median rate of about 4 K/ps and a chosen density, with springs against gas molecules, and the learned PET-MAD-S 1.6 annealed those. r²SCAN, in an earlier build of our DFT code, then aged each by keeping whichever of over 100 local disturbances lowered it, and r²SCAN+rVV10 relaxed it to zero stress. This record uses 3 of them.", "check_against_measurements": "We found no measured energy of solution or charge level to check these against. Ten ions' bonds in silica, two silicate glasses and As₂Se₃ were a mean of 3.7% from those in X-ray absorption, and mostly too long, which missed our mark of 3%. The measured ions have compensating charges nearby, which these lack, and six are in a glass of another composition.", "known_errors": "Cells scatter by a median 0.14 eV, and in 10 trials another seed's first search moved the stablest energy by a mean of 0.15 eV (each about 6% of a typical one), and at worst by 0.65 eV. In cells four times as large, 9 energies at charge +1 moved by a mean of 0.02 eV (about 1%), 16 at +2 by 0.10 eV (2%), and 10 at higher charges by 0.25 eV (5%), and at worst by 0.53 eV. About a tenth of charged sites have a potential that is centred away from the guest, and can be further off. VASP's r²SCAN, at the same structures, differed from 21 energies of solution by a mean of 0.04 eV (1.5%). A search twice as hard found a site over 0.1 eV lower for 16 of 81 charges, and ended that much higher for 3. Real films have rarer and deeper sites, and other defects, than a few small cells do, and their density may differ.", "film_alone": {"atoms_in_a_cell": {"N": 44, "O": 22, "Si": 44}, "density_g_per_cm3": 2.84, "r²SCAN_permittivity_at_Γ_as_a_median_of_three_cells": {"static": 6.3, "optical": 3.3}, "gap_at_Γ_eV": {"r²SCAN": 3.74, "r²SCAN+rVV10": 3.68, "PBEsol": 3.19, "HSE06": 4.68, "DD-PBE0": 5.89}, "flaws_summed_over_these_cells": {"O with 3 bonds": 1, "Si with 5 bonds": 1, "N with 4 bonds": 1, "N with 2 bonds": 1}}, "definitions": "An energy of solution is that of moving one atom from its own crystal (hcp Ru, relaxed in each semilocal method on a dense mesh), or from the vacuum, to the lowest site found in a cell. Any electrons go to or from the middle of that method's gap. A real contact sets another Fermi level, and each eV higher adds the charge × 1 eV, so a negative energy needn't mean that the metal dissolves. A charge is the whole cell's, and needn't be the guest's oxidation state. Its images are corrected by Kumagai and Oba's scheme. Charges from −1 to +3 were tried. A learned potential relaxed over 100 starts in a cell, in its voids and its bonds, and at each charge r²SCAN relaxed the lowest few and some others. In cell 2 r²SCAN also started from low sites found there for Cr. In cell 1 r²SCAN also started from low sites found there for Sr. The guest replaces no atom, so a slow reaction with the film could end lower. A charge has values only if r²SCAN leaves no loose electron, hole or spin in the film in at least half of the cells, though the film's own bonds may take up or give a pair of electrons. A level under 0 or over the gap lies in a band. Two of the film's atoms count as bonded up to 0.33 Å over their covalent radii's sum, unless both are Si, Ge, B or P and they share two or more N, O or C neighbours. A bond is listed as broken or made only if their distance also changes by over 0.5 Å, and a metal's contacts with metals, Si or Ge aren't listed.", "stablest_charge_at_mid-gap": {"r²SCAN": "−1", "r²SCAN+rVV10": "−1", "PBEsol": "−1", "HSE06": "0", "DD-PBE0": "0"}, "its_mean_energy_of_solution_eV": {"from_its_crystal": {"r²SCAN": 2.5, "r²SCAN+rVV10": 2.48, "PBEsol": 2.71}, "from_the_free_atom": {"r²SCAN": -3.77, "r²SCAN+rVV10": -4.19, "PBEsol": -5.06, "HSE06": -3.06, "DD-PBE0": -2.92}}, "references'_moments_μB": {"the_free_atom": 4.0}, "mean_charge_levels_over_the_valence_edge_eV": {"r²SCAN": {"+3/+2": -1.03, "+2/+1": 0.21, "+1/0": 0.88, "0/−1": 1.79}, "r²SCAN+rVV10": {"+3/+2": -1.03, "+2/+1": 0.24, "+1/0": 0.88, "0/−1": 1.79}, "PBEsol": {"+3/+2": -1.13, "+2/+1": 0.26, "+1/0": 0.74, "0/−1": 1.48}, "HSE06": {"+3/+2": -0.49, "+2/+1": 0.98, "+1/0": 1.52, "0/−1": 2.48}, "DD-PBE0": {"+3/+2": 0.12, "+2/+1": 1.62, "+1/0": 2.17, "0/−1": 3.17}}, "methods_agree_on": {"the_stablest_charge": false, "the_sign_from_its_crystal": true, "the_sign_from_the_free_atom": true}, "by_charge": {"−1": {"mean_from_its_crystal_eV": {"r²SCAN": 2.5, "r²SCAN+rVV10": 2.48, "PBEsol": 2.71}, "mean_from_the_free_atom_eV": {"r²SCAN": -3.77, "r²SCAN+rVV10": -4.19, "PBEsol": -5.06, "HSE06": -2.91, "DD-PBE0": -2.69}, "r²SCAN_lowest_sites": {"cell 1": {"from_its_crystal_eV": 2.58, "charge_correction_in_that_eV": 0.26, "film's_bonds_changed": {"broken": {"Si–N": 2}}, "neighbours_Å": "N 2.00, Si 2.21, N 2.24, Si 2.43", "guest's_Bader_charge_e": -0.24, "cell's_moment_μB": 1.0, "guest's_Hirshfeld_moment_μB": 0.79, "highest_filled_level": {"over_the_film's_valence_edge_eV": 1.75, "share_on_the_guest": 0.73}, "lowest_empty_level": {"over_the_film's_valence_edge_eV": 3.39, "share_on_the_guest": 0.66}, "atoms_within_3.6_Å_of_the_guest_xyz": "N 1.65 1.12 0.08; Si -1.18 1.40 -1.23; N -2.08 -0.03 0.81; Si 1.42 -0.18 -1.97; O -0.24 0.34 2.75; N 1.27 -1.83 1.72; N -0.01 2.63 -1.41; Si -1.72 -0.37 2.42; Si 1.32 2.80 -0.32; O -1.71 0.53 -2.54; Si 2.90 0.62 1.11; Si 1.09 -0.58 2.95; O 2.12 -1.68 -1.90; Si -3.19 1.21 0.65; N -2.59 2.31 -0.58; N -1.39 -2.03 2.54"}, "cell 2": {"from_its_crystal_eV": 3.38, "charge_correction_in_that_eV": 0.22, "film's_bonds_changed": {"broken": {"Si–N": 1, "Si–O": 2}, "made": {"Si–O": 1}}, "neighbours_Å": "N 2.14, Si 2.19, N 2.24, Si 2.34", "guest's_Bader_charge_e": -0.53, "cell's_moment_μB": 1.0, "guest's_Hirshfeld_moment_μB": 0.9, "highest_filled_level": {"over_the_film's_valence_edge_eV": 1.82, "share_on_the_guest": 0.66}, "lowest_empty_level": {"over_the_film's_valence_edge_eV": 3.52, "share_on_the_guest": 0.74}, "atoms_within_3.6_Å_of_the_guest_xyz": "N 1.23 -1.32 1.14; Si 2.00 0.37 -0.82; N -1.06 1.22 -1.55; Si -1.27 -0.73 -1.83; O -1.33 1.18 2.11; O -0.76 -2.28 -1.47; Si 0.16 -2.11 2.12; Si 0.29 1.83 -2.48; N 1.72 0.80 -2.49; N 2.61 1.80 0.04; O -1.16 -1.33 2.70; O 0.54 2.98 1.14; N -2.92 -0.43 -1.33; Si -2.77 1.28 -1.26; N 3.28 -0.79 -0.50; Si 2.75 -1.95 0.65; Si -0.73 2.71 2.09; Si -1.41 -3.20 -0.34; Si 1.54 3.20 -0.14"}, "cell 3": {"from_its_crystal_eV": 1.55, "charge_correction_in_that_eV": 0.33, "film's_bonds_changed": {"broken": {"Si–N": 4, "Si–O": 2}, "made": {"Si–N": 3, "Si–O": 2}}, "neighbours_Å": "N 1.91, N 2.11, Si 2.26, Si 2.28, O 2.33", "guest's_Bader_charge_e": -0.38, "cell's_moment_μB": 1.0, "guest's_Hirshfeld_moment_μB": 0.63, "highest_filled_level": {"over_the_film's_valence_edge_eV": 1.28, "share_on_the_guest": 0.7}, "lowest_empty_level": {"over_the_film's_valence_edge_eV": 2.51, "share_on_the_guest": 0.54}, "atoms_within_3.6_Å_of_the_guest_xyz": "N 1.79 0.59 -0.32; N -1.26 -1.65 0.34; Si -1.44 1.69 0.40; Si -0.22 0.46 2.22; O 0.61 -1.10 -1.96; Si 1.38 1.30 -1.83; Si -0.17 -2.34 1.41; N -1.88 0.91 1.88; N 0.34 -1.21 2.66; Si 1.00 -2.51 -1.34; Si -1.81 -2.15 -1.14; N 1.14 -2.82 0.34; Si 2.66 1.20 0.98; O -0.64 3.10 0.73; N 0.24 1.04 -3.10; O 0.98 2.82 -1.38; N -1.96 -1.17 -2.57; Si 0.83 3.42 0.10; Si -0.62 -0.40 -3.50"}}}, "0": {"mean_from_its_crystal_eV": {"r²SCAN": 2.58, "r²SCAN+rVV10": 2.53, "PBEsol": 2.82}, "mean_from_the_free_atom_eV": {"r²SCAN": -3.7, "r²SCAN+rVV10": -4.14, "PBEsol": -4.95, "HSE06": -3.06, "DD-PBE0": -2.92}, "r²SCAN_lowest_sites": {"cell 1": {"from_its_crystal_eV": 2.84, "film's_bonds_changed": "none", "neighbours_Å": "N 2.14, N 2.20, Si 2.29, Si 2.41, O 2.59, N 2.76", "guest's_Bader_charge_e": -0.03, "cell's_moment_μB": 2.0, "guest's_Hirshfeld_moment_μB": 1.66, "highest_filled_level": {"over_the_film's_valence_edge_eV": 0.6, "share_on_the_guest": 0.7}, "lowest_empty_level": {"over_the_film's_valence_edge_eV": 2.41, "share_on_the_guest": 0.69}, "atoms_within_3.6_Å_of_the_guest_xyz": "N -1.45 -1.15 -1.06; N 1.67 1.40 -0.30; Si 0.78 0.82 -1.99; Si -2.30 0.46 -0.52; O -0.35 0.15 2.57; N 2.13 -0.27 1.73; N -2.03 1.73 0.81; Si -0.58 -1.49 -2.59; Si 1.16 0.72 2.73; Si 3.01 0.66 0.51; N -0.27 0.06 -3.20; O -0.51 -3.13 0.59; Si -1.80 -2.69 -0.31; Si 1.13 3.03 -0.66; N 0.91 -2.26 -2.25; N 0.41 2.52 -2.14; O 2.23 0.20 -2.62; N -3.44 -0.32 0.60"}, "cell 2": {"from_its_crystal_eV": 2.86, "film's_bonds_changed": {"broken": {"Si–N": 1, "Si–O": 2}, "made": {"Si–O": 1}}, "neighbours_Å": "N 2.05, Si 2.20, N 2.35, O 2.54, O 2.61", "guest's_Bader_charge_e": -0.01, "cell's_moment_μB": 2.0, "guest's_Hirshfeld_moment_μB": 1.72, "highest_filled_level": {"over_the_film's_valence_edge_eV": 1.13, "share_on_the_guest": 0.77}, "lowest_empty_level": {"over_the_film's_valence_edge_eV": 2.72, "share_on_the_guest": 0.74}, "atoms_within_3.6_Å_of_the_guest_xyz": "N 1.18 -1.38 0.95; Si 1.92 0.31 -1.02; N -1.17 0.95 -1.81; O -0.85 -1.89 -1.48; O -1.47 1.12 1.84; Si 0.07 -2.18 1.89; Si -1.66 -0.72 -2.30; O 0.42 2.87 0.87; O -1.25 -1.38 2.45; N 2.53 1.76 -0.24; N 1.56 0.65 -2.70; Si 0.18 1.71 -2.73; Si -0.85 2.66 1.84; N 3.19 -0.85 -0.74; Si 2.68 -2.03 0.40; Si 1.43 3.13 -0.39; Si -1.52 -3.09 -0.59; Si -2.93 1.23 -1.49; Si -1.82 0.00 3.01; N -0.76 -3.37 0.92"}, "cell 3": {"from_its_crystal_eV": 2.03, "film's_bonds_changed": {"broken": {"Si–N": 4, "Si–O": 2}, "made": {"Si–N": 3, "Si–O": 1}}, "neighbours_Å": "N 1.86, N 1.99, Si 2.26, Si 2.28, O 2.41", "guest's_Bader_charge_e": -0.24, "cell's_moment_μB": 0.0, "guest's_Hirshfeld_moment_μB": 0.01, "highest_filled_level": {"over_the_film's_valence_edge_eV": 0.1, "share_on_the_guest": 0.65}, "lowest_empty_level": {"over_the_film's_valence_edge_eV": 1.32, "share_on_the_guest": 0.5}, "atoms_within_3.6_Å_of_the_guest_xyz": "N 1.74 0.56 -0.35; N -1.06 -1.67 0.20; Si -0.10 0.42 2.22; Si -1.33 1.81 0.37; O 0.75 -1.11 -2.00; N -1.75 0.87 1.76; Si 1.46 1.24 -1.94; Si -0.01 -2.41 1.33; N 0.46 -1.25 2.58; Si -1.65 -2.20 -1.28; Si 2.75 1.14 0.91; Si 1.15 -2.53 -1.42; N 1.29 -2.86 0.26; O -0.48 3.16 0.71; O 1.05 2.75 -1.45; N 0.32 0.99 -3.20; N -1.83 -1.21 -2.68; O -2.61 2.35 -0.49; Si 0.98 3.41 0.01"}}}, "+1": {"mean_from_its_crystal_eV": {"r²SCAN": 3.57, "r²SCAN+rVV10": 3.49, "PBEsol": 3.67}, "mean_from_the_free_atom_eV": {"r²SCAN": -2.7, "r²SCAN+rVV10": -3.18, "PBEsol": -4.1, "HSE06": -2.24, "DD-PBE0": -2.14}, "r²SCAN_lowest_sites": {"cell 1": {"from_its_crystal_eV": 3.68, "charge_correction_in_that_eV": 0.26, "film's_bonds_changed": "none", "neighbours_Å": "N 2.19, N 2.21, N 2.25, O 2.45, Si 2.46", "guest's_Bader_charge_e": 0.5, "cell's_moment_μB": 1.0, "guest's_Hirshfeld_moment_μB": 0.89, "highest_filled_level": {"over_the_film's_valence_edge_eV": 0.13, "share_on_the_guest": 0.75}, "lowest_empty_level": {"over_the_film's_valence_edge_eV": 1.9, "share_on_the_guest": 0.62}, "atoms_within_3.6_Å_of_the_guest_xyz": "N -1.86 -0.44 -1.07; N 1.20 1.81 -0.40; N 1.58 0.18 1.59; O -0.90 -2.21 0.56; Si 0.45 1.31 -2.04; O -0.85 0.68 2.52; N 0.44 -1.71 -2.21; Si 2.57 1.13 0.42; Si -1.03 -0.93 -2.62; Si 0.65 1.22 2.64; Si -2.28 -1.99 -0.33; Si -2.93 0.97 -0.59; O 1.86 0.68 -2.69; N -0.66 0.59 -3.22; N -2.51 2.15 0.69; Si 2.02 -1.38 2.40; Si -0.97 -2.51 2.23; Si 1.90 -0.92 -2.90"}, "cell 2": {"from_its_crystal_eV": 3.79, "charge_correction_in_that_eV": 0.3, "film's_bonds_changed": {"broken": {"Si–N": 1, "Si–O": 2}, "made": {"Si–O": 1}}, "neighbours_Å": "N 1.99, O 2.16, Si 2.23, N 2.35, O 2.67", "guest's_Bader_charge_e": 0.34, "cell's_moment_μB": 1.0, "guest's_Hirshfeld_moment_μB": 0.79, "highest_filled_level": {"over_the_film's_valence_edge_eV": -0.34, "share_on_the_guest": 0.67}, "lowest_empty_level": {"over_the_film's_valence_edge_eV": 0.98, "share_on_the_guest": 0.68}, "atoms_within_3.6_Å_of_the_guest_xyz": "N 1.16 -1.25 1.02; O -0.80 -1.58 -1.23; Si 1.95 0.41 -0.99; N -1.17 1.10 -1.71; O -1.41 1.23 1.90; Si -1.69 -0.54 -2.23; Si 0.07 -2.06 2.01; N 2.42 1.83 -0.10; O -1.24 -1.24 2.54; N 1.54 0.77 -2.62; O 0.39 3.00 0.94; Si 0.18 1.86 -2.66; Si -1.50 -2.91 -0.48; N 3.19 -0.74 -0.67; Si 2.70 -1.91 0.48; N -0.75 -3.23 1.02; Si -0.87 2.79 1.93; Si -2.94 1.40 -1.39; Si 1.40 3.28 -0.31; Si -1.82 0.14 3.09"}, "cell 3": {"from_its_crystal_eV": 3.23, "charge_correction_in_that_eV": 0.2, "film's_bonds_changed": {"broken": {"Si–N": 4, "Si–O": 1}, "made": {"Si–N": 3, "Si–O": 1}}, "neighbours_Å": "N 1.89, N 2.09, O 2.20, Si 2.23, Si 2.25, O 2.42", "guest's_Bader_charge_e": 0.06, "cell's_moment_μB": 1.0, "guest's_Hirshfeld_moment_μB": 0.59, "highest_filled_level": {"over_the_film's_valence_edge_eV": -0.76, "share_on_the_guest": 0.61}, "lowest_empty_level": {"over_the_film's_valence_edge_eV": 0.56, "share_on_the_guest": 0.52}, "atoms_within_3.6_Å_of_the_guest_xyz": "N 1.16 0.20 1.47; N -0.72 -1.83 0.71; O 1.03 1.86 -0.58; Si -1.32 1.47 1.03; Si 1.58 0.49 -1.53; O 1.63 -1.28 -1.25; N 0.44 0.56 -2.75; N -1.50 0.51 2.45; Si 0.15 0.11 2.92; Si -1.45 -2.50 -0.62; N -1.63 -1.50 -2.05; O -0.38 2.77 1.40; Si 1.08 2.93 0.70; Si 1.47 -2.80 -0.74; Si 0.22 -2.66 1.90; O -2.59 2.11 0.23; Si -0.53 -0.76 -3.27; Si 2.79 0.77 1.80"}}}, "+2": {"mean_from_its_crystal_eV": {"r²SCAN": 5.23, "r²SCAN+rVV10": 5.08, "PBEsol": 5.01}, "mean_from_the_free_atom_eV": {"r²SCAN": -1.04, "r²SCAN+rVV10": -1.59, "PBEsol": -2.76, "HSE06": -0.88, "DD-PBE0": -0.82}, "r²SCAN_lowest_sites": {"cell 1": {"from_its_crystal_eV": 5.65, "charge_correction_in_that_eV": 1.03, "film's_bonds_changed": "none", "neighbours_Å": "N 2.15, N 2.26, O 2.27, N 2.28, N 2.35, O 2.67", "guest's_Bader_charge_e": 0.9, "cell's_moment_μB": 0.0, "guest's_Hirshfeld_moment_μB": 0.01, "lowest_empty_level": {"over_the_film's_valence_edge_eV": 0.49, "share_on_the_guest": 0.68}, "atoms_within_3.6_Å_of_the_guest_xyz": "N -1.89 -0.21 -1.02; N 1.10 1.93 -0.44; O -0.91 -2.00 0.57; N 1.59 0.36 1.59; N 0.45 -1.28 -1.92; O -0.84 0.81 2.40; Si 0.51 1.63 -2.12; Si -1.06 -0.64 -2.56; Si 2.54 1.32 0.41; Si -2.32 -1.80 -0.31; Si 0.65 1.41 2.63; Si -2.99 1.19 -0.56; N -0.65 0.85 -3.18; Si -0.99 -2.30 2.25; Si 2.01 -1.19 2.43; O 1.91 0.96 -2.70; Si 1.59 -2.65 -1.59; Si 1.94 -0.64 -2.85; N -2.55 2.36 0.71"}, "cell 2": {"from_its_crystal_eV": 4.85, "charge_correction_in_that_eV": 1.08, "film's_bonds_changed": "none", "neighbours_Å": "N 2.08, N 2.12, N 2.12, N 2.16, N 2.16, O 2.28, Si 2.47, Si 2.51", "guest's_Bader_charge_e": 0.79, "cell's_moment_μB": 0, "highest_filled_level": {"over_the_film's_valence_edge_eV": -0.96, "share_on_the_guest": 0.48}, "lowest_empty_level": {"over_the_film's_valence_edge_eV": 1.59, "share_on_the_guest": 0.6}, "atoms_within_3.6_Å_of_the_guest_xyz": "N -0.23 -1.97 0.62; N 1.71 -0.30 1.21; N 0.83 1.95 0.02; N -0.58 1.24 1.67; N -1.23 1.17 -1.34; O 0.27 -0.98 -2.05; Si 1.24 1.42 1.60; Si -1.08 2.25 0.26; Si -2.05 -1.47 0.43; Si -0.18 0.56 -2.55; Si 0.74 -1.55 2.02; O -3.16 -0.38 -0.12; Si -2.94 1.01 -0.97; N 1.36 1.42 -2.62; Si 1.58 2.54 -1.37; N -0.42 -0.94 3.16; Si -1.29 0.61 3.14; Si 3.41 -0.42 0.54; Si -0.66 -3.44 -0.13; O -2.78 2.19 0.16; N -2.12 -2.80 -0.75"}, "cell 3": {"from_its_crystal_eV": 5.19, "charge_correction_in_that_eV": 0.98, "film's_bonds_changed": {"broken": {"Si–N": 2}, "made": {"Si–N": 2}}, "neighbours_Å": "N 2.00, N 2.19, N 2.29, N 2.74", "guest's_Bader_charge_e": 0.92, "cell's_moment_μB": 2.0, "guest's_Hirshfeld_moment_μB": 1.62, "highest_filled_level": {"over_the_film's_valence_edge_eV": -1.28, "share_on_the_guest": 0.76}, "lowest_empty_level": {"over_the_film's_valence_edge_eV": 0.25, "share_on_the_guest": 0.7}, "atoms_within_3.6_Å_of_the_guest_xyz": "N 0.69 1.81 -0.52; N -0.97 0.79 1.80; N 0.84 -0.98 -1.89; N 0.35 -1.67 2.14; N -2.83 0.28 -0.41; Si 2.52 -0.98 -1.20; Si 2.38 1.77 -0.26; Si -2.62 0.67 1.29; Si -0.25 -0.31 3.01; N 2.66 -1.51 0.50; O 2.54 1.24 1.32; Si 1.44 -2.62 1.14; Si -0.20 3.20 -0.07; Si 0.19 0.08 -3.23; Si -2.41 1.52 -1.59; N -1.13 1.17 -2.83; N 2.98 0.69 -1.52; O 1.09 -3.28 -0.29; N -1.84 2.93 -0.61; Si -0.32 2.18 2.78"}}}, "+3": {"mean_from_its_crystal_eV": {"r²SCAN": 8.12, "r²SCAN+rVV10": 7.95, "PBEsol": 7.72}, "mean_from_the_free_atom_eV": {"r²SCAN": 1.85, "r²SCAN+rVV10": 1.28, "PBEsol": -0.04, "HSE06": 1.94, "DD-PBE0": 2.0}, "r²SCAN_lowest_sites": {"cell 1": {"from_its_crystal_eV": 8.5, "charge_correction_in_that_eV": 2.29, "film's_bonds_changed": "none", "neighbours_Å": "N 2.14, N 2.14, N 2.15, N 2.17, N 2.17", "guest's_Bader_charge_e": 1.05, "cell's_moment_μB": 1.0, "guest's_Hirshfeld_moment_μB": 0.87, "lowest_empty_level": {"over_the_film's_valence_edge_eV": -0.68, "share_on_the_guest": 0.75}, "atoms_within_3.6_Å_of_the_guest_xyz": "N -1.07 1.71 0.71; N -2.09 -0.35 -0.32; N 1.68 1.24 -0.51; N 0.08 -2.16 -0.08; N 1.78 -0.90 0.85; Si 2.37 0.71 1.05; Si -1.73 -2.12 -0.18; Si 0.77 -2.09 1.65; Si 1.90 -1.92 -0.60; Si -2.55 0.74 1.01; Si 2.10 0.60 -2.07; Si 0.14 2.65 1.53; N -0.17 -1.29 2.77; N 1.42 1.66 2.16; Si -2.33 0.28 -2.03; O 0.75 0.49 -2.97; N 2.54 -0.99 -1.83; N -1.91 1.98 -1.88; N -1.43 -0.93 -2.87; Si 1.54 2.96 -0.92; Si -2.20 2.69 -0.35; Si -1.90 -1.48 2.63; O -2.69 -0.08 2.36"}, "cell 2": {"from_its_crystal_eV": 7.49, "charge_correction_in_that_eV": 2.39, "film's_bonds_changed": "none", "neighbours_Å": "N 2.06, N 2.10, N 2.10, N 2.10, N 2.19, O 2.22, Si 2.55", "guest's_Bader_charge_e": 1.14, "cell's_moment_μB": 1.0, "guest's_Hirshfeld_moment_μB": 0.67, "lowest_empty_level": {"over_the_film's_valence_edge_eV": -0.85, "share_on_the_guest": 0.59}, "atoms_within_3.6_Å_of_the_guest_xyz": "N -0.36 -1.91 0.67; N 1.64 -0.31 1.27; N 0.84 1.92 0.11; N -1.19 1.18 -1.27; N -0.62 1.20 1.72; O 0.22 -0.98 -1.98; Si 1.21 1.40 1.70; Si -1.10 2.27 0.35; Si -0.19 0.57 -2.53; Si 0.66 -1.56 2.11; Si -2.22 -1.69 0.58; O -2.99 -0.41 -0.01; Si -2.90 0.98 -0.89; N 1.35 1.41 -2.56; Si 1.58 2.53 -1.31; N -0.51 -0.96 3.23; Si 3.38 -0.45 0.63; Si -1.36 0.59 3.20; O -2.78 2.17 0.23; Si -0.67 -3.46 -0.08"}, "cell 3": {"from_its_crystal_eV": 8.38, "charge_correction_in_that_eV": 2.3, "film's_bonds_changed": {"broken": {"Si–N": 2}, "made": {"Si–N": 2}}, "neighbours_Å": "N 1.90, N 2.14, N 2.30", "guest's_Bader_charge_e": 1.22, "cell's_moment_μB": 3.0, "guest's_Hirshfeld_moment_μB": 2.19, "lowest_empty_level": {"over_the_film's_valence_edge_eV": -1.83, "share_on_the_guest": 0.73}, "atoms_within_3.6_Å_of_the_guest_xyz": "N 0.75 1.69 -0.44; N -0.91 0.69 1.81; N 0.89 -1.05 -1.85; N -2.74 0.18 -0.38; N 0.42 -1.75 2.13; Si -2.59 0.60 1.33; Si 2.50 1.67 -0.21; Si 2.59 -1.08 -1.18; Si -0.18 -0.41 3.05; O 2.59 1.14 1.35; Si -0.17 3.15 -0.03; N -1.05 1.09 -2.77; Si -2.36 1.44 -1.57; N 2.72 -1.59 0.52; Si 0.25 -0.01 -3.23; Si 1.52 -2.73 1.17; N -1.78 2.84 -0.59; N 3.03 0.60 -1.50; Si -0.26 2.10 2.82; O 1.16 -3.37 -0.26"}}}}, "doubts": ["Some of these results are doubtful; see the notes after them."], "notes_on_the_results": {"doubts": ["No lower charge than the stablest was tried.", "At charge −1 in cell 2, the guest binds to or undoes a flaw of the cell's own (O with 3 bonds), which may hold some of the charge, and may be rarer in a real film.", "At charge −1 in cell 2, the film ends 0.26 eV lower in r²SCAN once the guest is taken out again, and that gain isn't counted.", "At charge −1 in cell 3, the guest binds to or undoes a flaw of the cell's own (N with 2 bonds), which may hold some of the charge, and may be rarer in a real film.", "At charge 0 in cell 2, the guest binds to or undoes a flaw of the cell's own (O with 3 bonds), which may hold some of the charge, and may be rarer in a real film.", "At charge 0 in cell 2, the film ends 0.26 eV lower in r²SCAN once the guest is taken out again, and that gain isn't counted.", "At charge 0 in cell 3, the guest binds to or undoes a flaw of the cell's own (N with 2 bonds), which may hold some of the charge, and may be rarer in a real film.", "At charge 0, the cells' sites rank quite differently in PBEsol than in r²SCAN, so the mean there is probably too high, and its levels unsure.", "At charge +1 in cell 2, the guest binds to or undoes a flaw of the cell's own (O with 3 bonds), which may hold some of the charge, and may be rarer in a real film.", "At charge +1 in cell 2, the film ends 0.26 eV lower in r²SCAN once the guest is taken out again, and that gain isn't counted.", "At charge +1 in cell 3, the guest binds to or undoes a flaw of the cell's own (N with 2 bonds), which may hold some of the charge, and may be rarer in a real film.", "At charge +2 in cell 3, the guest binds to or undoes a flaw of the cell's own (N with 2 bonds), which may hold some of the charge, and may be rarer in a real film.", "At charge +2, the cells' sites rank quite differently in PBEsol than in r²SCAN, so the mean there is probably too high, and its levels unsure.", "At charge +3 in cell 3, the guest binds to or undoes a flaw of the cell's own (N with 2 bonds), which may hold some of the charge, and may be rarer in a real film."]}, "run_times": ["the guest's starting places, by geometry alone, 3 runs: 15 to 16 s each on 4 vCPUs (Intel Xeon).", "relaxations with a learned potential, and not DFT, 30 runs (111 atoms): 7 to 56 s each on one shared H100.", "relaxations at each charge, in r²SCAN at the searches' cutoff, in our DFT code, 3 runs (111 atoms): 286 to 324 s each on one H200.", "relaxations at each charge, in r²SCAN at the searches' cutoff, in our DFT code, 12 runs (111 atoms): 172 to 1,782 s each on 4 vCPUs (AMD EPYC, Intel Xeon).", "single points in r²SCAN, then r²SCAN+rVV10, then PBEsol, with the search for lower states, in our DFT code, 18 runs (110 to 111 atoms): 54 to 1,009 s each on 8 vCPUs (AMD EPYC, Intel Xeon).", "single points in HSE06, then DD-PBE0, with the search for lower states, in our DFT code, 18 runs (110 to 111 atoms): 12 to 63 s each on one H200.", "relaxations of the film with the guest taken out, in r²SCAN at the searches' cutoff, in our DFT code, 3 runs (110 atoms): 230 to 350 s each on 4 vCPUs (AMD EPYC).", "single points in r²SCAN, with the search for lower states, in our DFT code, 2 runs (110 atoms): 149 to 172 s each on 8 vCPUs (AMD EPYC, Intel Xeon).", "the free atom in r²SCAN, in our DFT code (1 atoms): 29 s on 8 vCPUs (AMD EPYC).", "the free atom in r²SCAN+rVV10, in our DFT code (1 atoms): 34 s on 8 vCPUs (AMD EPYC).", "the free atom in PBEsol, in our DFT code (1 atoms): 9 s on 8 vCPUs (AMD EPYC).", "the free atom in HSE06, in our DFT code (1 atoms): 70 s on 8 vCPUs (AMD EPYC).", "the free atom in DD-PBE0, in our DFT code (1 atoms): 97 s on 8 vCPUs (AMD EPYC).", "the guest's own crystal, relaxed in r²SCAN, in our DFT code (2 atoms): 16 s on 8 vCPUs (AMD EPYC).", "the guest's own crystal, relaxed in r²SCAN+rVV10, in our DFT code (2 atoms): 17 s on 8 vCPUs (AMD EPYC).", "the guest's own crystal, relaxed in PBEsol, in our DFT code (2 atoms): 9 s on 8 vCPUs (AMD EPYC)."]}